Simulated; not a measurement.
{"formula": "BiRhO3", "space_group": "R3c", "property": "elastic stiffness", "method": {"name": "r²SCAN, from the stresses under strains of about 1% with the atoms relaxed, at 0 K", "program": "dft", "known_error": "In our tests of r²SCAN on semiconductors and insulators without moments, the bulk modulus was typically 6% from the measured one (167 crystals), and the shear modulus 4%, mostly too high (57)."}, "notes": ["The constants are the independent ones, in Voigt's notation, with x along a and y in the plane of a and b.", "The first three moduli are a polycrystal's, as Hill's means of Reuss's and Voigt's bounds, and they give the sound speeds and the Debye temperature. The hydrostatic bulk modulus is a single crystal's, in the limit of zero pressure. The minimum conductivity is Cahill's estimate of what vibrations alone would carry in the same solid fully disordered, at high temperature, and isn't the crystal's.", "An elastically stable crystal can still have unstable vibrations.", "The values leave out spin–orbit coupling.", "The remaining notes are on the crystal's structure and ground state.", "With spin–orbit coupling a gap in r²SCAN is usually too narrow, so it needn't be nearer the real one than the gap without."], "caution": "The crystal's structure or ground state is in some doubt; see the notes after the results.", "structure": {"cell": {"a": 5.692, "c": 13.243}, "sites": [["Bi", "6a", 0, 0, 0], ["Rh", "6a", 0, 0, 0.2323], ["O", "18b", 0.0935, 0.3647, 0.3002]], "relaxed_in": "r²SCAN", "starting_structure": "a calculated one from the Alexandria database"}, "values": {"bulk_modulus_GPa": 146, "shear_modulus_GPa": 58.5, "young_modulus_GPa": 155, "poisson_ratio": 0.32, "elastically_stable": true, "elastic_constants_GPa": {"C11": 274, "C12": 168, "C13": 104, "C33": 142, "C44": 87.5, "C14": -30.4}, "density_g_per_cm3": 9.65, "hydrostatic_bulk_modulus_GPa": 133, "bulk_modulus_bounds_GPa": [133, 160], "shear_modulus_bounds_GPa": [50.4, 66.5], "universal_anisotropy_index": 1.8, "bulk_over_shear_modulus": 2.5, "young_moduli_along_x_y_z_GPa": [131, 131, 93.8], "linear_compressibilities_along_x_y_z_per_TPa": [0.94, 0.94, 5.66], "longitudinal_sound_speed_km_per_s": 4.82, "transverse_sound_speed_km_per_s": 2.46, "mean_sound_speed_km_per_s": 2.76, "debye_temperature_K": 355, "minimum_lattice_thermal_conductivity_W_per_m_K": 1.0}, "ground_state": {"method": "r²SCAN", "program": "dft", "energy_above_hull_meV_per_atom": 37, "magnetic_order": "none"}, "notes_on_the_results": {"notes": ["The remaining notes are on the crystal's structure and ground state.", "Another structure of this formula, one built by analogy with a form of CaRhO₃, in space group Cmcm, lies 37 meV per atom below the crystal.", "Another structure of this formula, one from the Materials Project in space group Pnma, lies 12 meV per atom below the crystal.", "In our tests on compounds of Rh, Ir, Pd, Pt or Au with oxygen or a halogen, so narrow a gap in r²SCAN was typically 45 to 65% narrower than HSE06's, which may itself be too wide."]}, "run_times": {"this_property": ["r²SCAN relaxation in a fixed cell for the elastic constants, 5 runs (10 atoms, 484 k-points): from 4 s (1 step) to 59 s (5 steps) on 16 vCPUs, summing to 2.5 min."]}}